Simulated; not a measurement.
{"material": "amorphous Hf₅₄Al₂₁Sc₁₅Mg₁₀ oxide", "family": "amorphous high-κ oxides", "design": {"base": "Hf", "second": "Sc", "second_percent": 15, "third": "Al", "third_percent": 21, "fourth": "Mg", "fourth_percent": 10, "nitrogen": 0}, "nominal_atomic_percent": {"Al": 7.72, "Hf": 19.85, "Mg": 3.68, "O": 63.24, "Sc": 5.51}, "method": "One cell of this glass, which learned potentials quenched from the melt and DFT then relaxed. One cell's values scatter about the glass's. Springs kept the hot anions from pairing. So fast a quench leaves more disorder than a real glass has, and the composition may really crystallise or unmix. VASP then calculated the cells in r²SCAN+rVV10 at one k-point, without spin. A cell counts as relaxed if no force is over 0.15 eV/Å. A learned potential proposes how the ions follow a strain or a field, and directions in which it slides are pinned. That can leave one cell's modulus a fifth too high. The moduli are Voigt's averages, an upper bound. Neighbours are counted within 1.32 times the cation's usual distance to its three nearest anions, and their means are over the cations. The mean bond length averages each kind of bond's median. The formation energy is from the elements' crystals and molecules, whose runs had their own cutoff and k-meshes, with no correction. The electrons' responses are plain r²SCAN's. The spectrum is of independent electrons on a finer mesh, with the empty bands raised by HSE06's shift. Tauc's line is fitted where α is 30,000 to 200,000 per cm, and no gap is given where it ends well below the cells' lowest transitions. The index is at 633 nm, from ε∞ in a finite field, with that spectrum's dispersion.", "check_against_measurements": {"summary": "Against measurements on dense films and bulk glasses of oxides and oxynitrides, this method's mean error, and its root-mean-square error in a change, were: density 1% low and 5% (45 cases); Young's modulus 18% low and 21% (29 cases); index 1% high and 3% (34 cases); dielectric constant κ 3% low and 37% (76 cases); Tauc gap 13% low and 23% (31 cases, and 1 with no value). Over amorphous materials of all sorts, they were 1% high and 2% for 50 bond lengths, and 1% high and 13% for 53 coordination numbers. No formation energy or thermal conductivity was compared.", "properties": {"density": {"bar": "met", "least_change_taken_as_resolved": "12%"}, "Young's modulus": {"bar": "missed, with an error in a change of 21% (23% among films), against a bar of 11% and 64% for predicting no change", "least_change_taken_as_resolved": "26%"}, "refractive index": {"bar": "missed, with an error in a change of 4.1% among films, against a bar of 3.5% and 19% for predicting no change", "least_change_taken_as_resolved": "7%"}, "dielectric constant κ": {"bar": "missed, with an error in a change of 37% (45% among films), against a bar of 15% and 90% for predicting no change", "least_change_taken_as_resolved": "57%"}, "Tauc gap": {"bar": "missed, with an error in a change of 23%, against a bar of 9% and 39% for predicting no change", "least_change_taken_as_resolved": "26%"}, "mean bond length": {"bar": "missed, with an error in a change of 2.7% among films, against a bar of 2% and 22% for predicting no change", "least_change_taken_as_resolved": "4%"}, "mean coordination number": {"bar": "missed, with an error in a change of 13% (15% among films), against a bar of 10% and 69% for predicting no change", "least_change_taken_as_resolved": "17%"}}}, "atoms_in_the_cell": {"Al": 8, "Hf": 20, "Mg": 4, "O": 65, "Sc": 6}, "density_g_per_cm3": 7.067, "youngs_modulus_gpa": 129.887, "mean_coordination": 5.842, "mean_bond_length_angstrom": 2.063, "formation_energy_ev_per_atom": -3.568, "static_dielectric_constant": 18.668, "refractive_index": 1.986, "tauc_gap_ev": 5.509, "bulk_modulus_gpa": 111.692, "shear_modulus_gpa": 49.72, "electronic_dielectric_constant": 3.841, "hse06_gap_between_levels_at_gamma_ev": 5.313, "failures": [], "structure_from_the_learned_potential": {"cubic_cell_side_angstrom": 10.691, "positions_angstrom": {"Al": [[9.217, 7.784, 9.143], [3.042, 6.015, 8.231], [2.731, 0.431, 10.186], [5.194, 4.412, 9.588], [10.427, 1.813, 9.077], [2.139, 2.074, 7.004], [1.982, 3.512, 9.8], [0.027, 10.179, 10.62]], "Hf": [[5.972, 7.894, 9.213], [4.608, 5.888, 1.358], [1.087, 7.028, 6.025], [8.813, 4.229, 10.035], [6.055, 4.736, 6.144], [4.901, 9.729, 1.858], [9.859, 9.166, 3.238], [2.85, 4.561, 4.697], [7.067, 10.301, 4.655], [5.021, 0.337, 7.489], [0.936, 1.774, 4.403], [8.685, 3.419, 4.297], [7.346, 0.004, 10.065], [8.185, 1.64, 6.936], [3.222, 2.581, 1.562], [5.019, 7.937, 6.176], [8.579, 6.98, 6.216], [6.846, 6.753, 3.416], [6.522, 3.119, 1.551], [0.234, 3.494, 1.741]], "Mg": [[4.792, 1.756, 4.43], [10.317, 10.067, 6.726], [10.617, 3.88, 6.955], [8.745, 1.155, 1.899]], "O": [[10.577, 8.529, 9.945], [2.993, 7.874, 5.212], [1.915, 9.554, 0.201], [9.593, 0.67, 7.984], [6.749, 1.04, 8.486], [7.815, 8.643, 9.747], [10.08, 7.81, 4.889], [6.81, 6.652, 7.192], [3.651, 0.456, 1.134], [1.361, 6.094, 4.248], [4.879, 2.575, 2.648], [10.458, 10.177, 1.65], [9.156, 3.109, 8.359], [5.614, 9.402, 10.557], [5.354, 6.354, 4.962], [10.609, 5.59, 1.148], [4.591, 3.708, 5.176], [0.979, 0.508, 9.467], [7.39, 2.374, 3.291], [6.305, 1.047, 5.908], [8.991, 6.086, 9.428], [9.225, 0.592, 10.507], [3.81, 1.784, 7.067], [8.736, 3.353, 1.229], [6.866, 3.804, 10.172], [3.283, 4.619, 9.197], [4.704, 3.944, 0.62], [2.981, 7.01, 1.057], [1.762, 6.941, 9.039], [5.472, 7.695, 2.205], [1.368, 1.608, 1.615], [6.46, 5.165, 2.253], [2.841, 0.995, 4.068], [6.788, 1.108, 0.896], [3.654, 5.535, 3.087], [1.172, 2.883, 8.237], [0.046, 3.158, 10.335], [3.512, 10.28, 8.791], [2.46, 5.61, 6.607], [8.729, 0.049, 5.679], [7.932, 5.539, 4.737], [10.134, 4.451, 3.449], [6.011, 9.153, 7.65], [10.044, 2.025, 3.147], [8.212, 10.242, 3.019], [9.836, 2.517, 5.703], [4.454, 9.89, 5.855], [7.518, 3.399, 6.047], [8.605, 7.477, 2.716], [0.744, 7.885, 2.361], [1.64, 3.238, 5.745], [5.566, 0.001, 3.392], [5.438, 6.186, 10.141], [0.711, 10.243, 4.061], [1.292, 0.716, 6.256], [5.448, 4.348, 7.882], [4.199, 7.353, 7.967], [3.055, 2.151, 10.146], [9.322, 8.314, 7.467], [7.014, 8.311, 5.024], [1.292, 8.887, 6.886], [10.201, 5.778, 6.604], [2.04, 4.111, 0.818], [1.933, 3.362, 3.267], [3.269, 9.227, 2.951]], "Sc": [[10.262, 6.309, 3.034], [2.635, 7.329, 3.143], [1.815, 10.415, 2.17], [1.103, 7.057, 0.388], [1.943, 8.928, 8.793], [2.527, 9.967, 5.202]]}}, "structure_relaxed_by_dft": {"cubic_cell_side_angstrom": 10.686, "positions_angstrom": {"Al": [[9.254, 7.765, 9.121], [3.047, 6.004, 8.222], [2.742, 0.428, 10.185], [5.176, 4.414, 9.591], [10.404, 1.789, 9.089], [2.13, 2.076, 7.002], [1.965, 3.508, 9.8], [0.023, 10.177, 10.61]], "Hf": [[6.025, 7.838, 9.137], [4.603, 5.885, 1.357], [1.07, 7.026, 6.048], [8.803, 4.21, 10.022], [6.043, 4.721, 6.134], [4.905, 9.723, 1.839], [9.839, 9.177, 3.245], [2.832, 4.563, 4.7], [7.046, 10.292, 4.647], [5.024, 0.343, 7.484], [0.933, 1.776, 4.385], [8.673, 3.424, 4.307], [7.344, 10.67, 10.062], [8.188, 1.613, 6.922], [3.204, 2.57, 1.584], [4.978, 7.952, 6.156], [8.569, 6.982, 6.202], [6.83, 6.75, 3.418], [6.509, 3.122, 1.548], [0.222, 3.503, 1.749]], "Mg": [[4.793, 1.753, 4.422], [10.336, 10.065, 6.703], [10.596, 3.857, 6.949], [8.713, 1.171, 1.907]], "O": [[10.589, 8.524, 9.944], [2.992, 7.88, 5.214], [1.925, 9.547, 0.204], [9.598, 0.647, 7.967], [6.751, 1.017, 8.484], [7.847, 8.643, 9.668], [10.09, 7.814, 4.886], [6.843, 6.688, 7.267], [3.655, 0.457, 1.133], [1.366, 6.1, 4.262], [4.87, 2.591, 2.657], [10.434, 10.156, 1.64], [9.135, 3.077, 8.356], [5.666, 9.372, 10.559], [5.35, 6.349, 4.984], [10.622, 5.6, 1.171], [4.583, 3.704, 5.175], [0.987, 0.502, 9.468], [7.377, 2.381, 3.296], [6.318, 1.049, 5.905], [9.02, 6.071, 9.425], [9.236, 0.612, 10.482], [3.8, 1.78, 7.055], [8.727, 3.353, 1.226], [6.851, 3.812, 10.164], [3.266, 4.62, 9.213], [4.694, 3.937, 0.625], [2.975, 7.013, 1.06], [1.76, 6.946, 9.004], [5.444, 7.687, 2.235], [1.348, 1.592, 1.651], [6.452, 5.165, 2.251], [2.852, 1.017, 4.061], [6.797, 1.118, 0.889], [3.655, 5.53, 3.094], [1.159, 2.873, 8.238], [0.04, 3.161, 10.333], [3.529, 10.273, 8.793], [2.462, 5.607, 6.601], [8.736, 0.01, 5.654], [7.899, 5.529, 4.763], [10.117, 4.468, 3.463], [5.976, 9.157, 7.621], [10.018, 2.044, 3.145], [8.19, 10.247, 3.009], [9.823, 2.493, 5.694], [4.46, 9.916, 5.821], [7.516, 3.392, 6.069], [8.592, 7.479, 2.743], [0.757, 7.906, 2.367], [1.625, 3.239, 5.747], [5.561, 0.003, 3.372], [5.421, 6.188, 10.135], [0.712, 10.254, 4.048], [1.293, 0.721, 6.241], [5.421, 4.388, 7.881], [4.207, 7.334, 7.949], [3.034, 2.149, 10.157], [9.41, 8.272, 7.445], [7.001, 8.296, 5.028], [1.325, 8.902, 6.875], [10.188, 5.749, 6.575], [2.031, 4.098, 0.827], [1.917, 3.371, 3.27], [3.27, 9.229, 2.953]], "Sc": [[10.269, 6.321, 3.048], [2.643, 7.328, 3.147], [1.801, 10.382, 2.16], [1.106, 7.068, 0.397], [1.948, 8.935, 8.785], [2.534, 9.979, 5.189]]}}, "run_times": ["melt and quench on the learned potential PET-MAD-S 1.6 (with VASP's single points, to correct its pressure), 6 runs (98 to 103 atoms): 5,812 to 8,053 s each on 4 vCPUs (AMD EPYC, Intel Xeon).", "r²SCAN+rVV10 relaxation in VASP, 6 runs (98 to 103 atoms): 301 to 1,482 s each on 16 vCPUs (AMD EPYC, Intel Xeon).", "r²SCAN response to a field in VASP, 4 runs (98 to 103 atoms): 1,814 to 2,163 s each on 16 vCPUs (AMD EPYC).", "r²SCAN+rVV10 force constants in VASP, 4 runs (98 to 103 atoms): 729 to 1,220 s each on 16 vCPUs (AMD EPYC, Intel Xeon).", "r²SCAN+rVV10 elastic constants in VASP, 6 runs (98 to 103 atoms): 1,066 to 3,000 s each on 16 vCPUs (AMD EPYC, Intel Xeon).", "HSE06 levels in VASP, 4 runs (98 to 103 atoms): 163 to 367 s each on 16 vCPUs (AMD EPYC, Intel Xeon).", "r²SCAN optical spectrum in VASP, 4 runs (98 to 103 atoms): 502 to 1,246 s each on 16 vCPUs (AMD EPYC, Intel Xeon)."]}